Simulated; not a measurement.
{"step": "Al(hfac)(CH3)2* → Al(CH3)2* + hfac*", "abbreviations": {"hfac": "hexafluoroacetylacetonate, C5HO2F6"}, "face": "Ru(0001)", "about": "Part of a network of reactions for the thermal atomic layer deposition of Ru on itself. The slab was cut from the crystal at rev-vdW-DF2's lattice (a = 2.711, c = 4.276 Å), and is 6.4 Å thick, with its lowest 50% of atoms held. In rev-vdW-DF2's tests of this slab with Cl, CO and an adatom, a finer k-mesh than the energies' moved an energy of adsorption by up to 0.01 eV (0.5%), a wider cell (where the site was the same) by 0.01 eV (0.6%), and more held layers by 0.07 eV (3.3%), where the percentages are of those energies' mean size.", "method": "Plane-wave PAW DFT in our DFT code. rev-vdW-DF2 made the structures and vibrations, from starts that learned potentials proposed, and r²SCAN+rVV10, optB88-vdW and RPBE are single points on those structures. optB88-vdW is close kin to rev-vdW-DF2, so their agreement shows little, and RPBE has no dispersion, so it binds large fragments too weakly. A star marks what is adsorbed. Each fragment is alone in its cell on a clean face, where a film that grows is crowded and rough. Energies are electronic, with no zero-point energy unless they say so. The slab is Ru100, with its lowest 50 atoms held, in a cell of 1.59 nm² by 25 Å, with a dipole correction. Its k-mesh is 2×2 shifted for structures and 3×3 shifted for energies, which are extrapolated from a Gaussian smearing of 0.2 eV. Each energy had a search for lower electronic states. rev-vdW-DF2's also tested for a magnet, and the other methods have spin only where it found one. Wavenumbers are with the slab held still, so by the reduced mass the stretch of a bond to one of its atoms is too low, by up to about half where that atom is much the lighter. Reactants and products are each at their lowest found, and apart, from runs that aren't among those timed here. Free molecules and solids were relaxed in rev-vdW-DF2 too, in cells and meshes of their own, and each method has one cutoff for them and the slab. Atoms count as bonded within 1.22 times the sum of their covalent radii plus 0.1 Å, and hollows of different stacking aren't told apart.", "search": "The learned potential PET-MAD began 64 scans, and refined the lowest. Another learned potential climbed from 32 copies of the lowest tops. DFT tried 4 of the lowest paths, and a lower one may exist. Moves between sites and conformers are taken to be faster than the step. One calculator jumped between all these structures, which is the likely cause of any warning on its trajectory's energy.", "known_errors": ["Against 15 barriers of small molecules on Ru, Rh, Ir and NiAl, derived from measurements (three are those of functionals that match molecular beams, one of them RPBE), the mean absolute error was 0.41 eV (46% of the mean size) in rev-vdW-DF2, 0.50 (55%) in r²SCAN+rVV10, 0.35 (39%) in optB88-vdW and 0.16 (18%) in RPBE. On average rev-vdW-DF2 put the 7 from the gas 0.56 eV (77%) too low, the 5 splittings on the surface 0.29 eV (31%) too low and the 3 recombinations 0.28 eV (22%) too high. In rev-vdW-DF2, 29 differences between them of over 0.2 eV (0.87 on average) were 58% off, and 86% had the right sign. So rev-vdW-DF2 missed our pass mark (0.2 eV and 25%, with differences under 50% off and 85% right in sign). RPBE met it. Trends between faces are barely tested. No measured case had a halogen, a precursor or a large ligand, or was on Mo or a silicide.", "In all 26 whole reactions that were checked against tabulated enthalpies (of metal halides, carbonyls and RuO₄), all four methods put the way from the gaseous precursor to the film too far uphill, by a mean 1.6 to 1.9 eV a molecule (47% to 57% of the mean size). Their spread doesn't show this error, and how it's shared among the steps is unknown.", "A random 162 steps were searched again on PET-MAD alone, about three times as hard and from another seed. In rev-vdW-DF2 its top was over 0.1 eV lower (about 14% of a typical barrier) in 24, and that much higher in 11. Only 10 of the lower ones were converged saddles that lead to the products, and those were at most 0.5 eV lower.", "As a test of the program alone, VASP made r²SCAN+rVV10 single points on the same structures for 1099 steps of smaller fragments without spin. Its barriers differed from our DFT code's by a mean 0.004 eV (0.6% of their mean size), and by at most 0.03."], "outcome": "On the lowest proposed path DFT couldn't converge this step's saddle, so the barrier is only an estimate, which may be too high or too low. The top is no stationary point: DFT relaxed it with its reacting coordinates held where PET-MAD's path was highest, and with springs on any other bond within the adsorbate that was about to part. Its distances from the slab were held too, as a first relaxation slid away from that point or was otherwise unsound. ", "reaction_energy_eV": {"rev-vdW-DF2": 0.74, "r²SCAN+rVV10": 0.86, "optB88-vdW": 0.9, "RPBE": 0.53, "range": "0.37 eV, 49% of their mean size (0.16 eV without RPBE)", "signs": "agree"}, "in_rev-vdW-DF2": {"apart": {"Al(hfac)(CH3)2*": "C to 1 Ru (×4); H to 1 Ru; O to 1 Ru (×2)", "Al(CH3)2*": "Al to 3 Ru; C to 1 Ru", "hfac*": "O to 2 Ru (×2); C to 1 Ru (×2); C to 2 Ru"}, "at_the_top": {"bonds_to_the_slab_Å": {"Al1–Ru(s)": [2.44, 2.69, 2.74], "C2–Ru(s)": [2.28], "O10–Ru(s)": [2.2, 2.31], "C11–Ru(s)": [2.13], "C12–Ru(s)": [2.25], "C14–Ru(s)": [2.18], "O15–Ru(s)": [2.19]}, "own_bonds_Å": {"Al1–C2": 2.2, "Al1–C6": 1.95, "O10–C11": 1.38, "C11–C12": 1.48, "C12–C14": 1.45, "C14–O15": 1.37, "C14–C16": 1.53, "C16–F17": 1.39, "C16–F18": 1.35, "C16–F19": 1.35, "C11–C20": 1.52, "C20–F21": 1.36, "C20–F22": 1.35, "C20–F23": 1.36}, "bader_charge_e": -0.68, "bader_charges_e": {"Al1": 2.0, "C2": -0.5, "C6": -0.71, "O10": -1.02, "C11": 0.44, "C12": -0.12, "C14": 0.5, "O15": -1.07, "C16": 1.7, "F17": -0.63, "F18": -0.62, "F19": -0.64, "C20": 1.72, "F21": -0.62, "F22": -0.64, "F23": -0.64}, "work_function_eV": {"clean": 5.29, "with_it": 5.15}, "d_band_centre_of_the_bonded_atoms_when_clean_eV": -1.46, "largest_move_of_a_slab_atom_Å": 0.12}}, "notes": ["Whatever has over nine atoms other than H is in a wider cell than the rest. Each energy is taken against its own cell's clean slab.", "Past the top further bonds part, to give Al(CH3)* + hfac* + CH3*, so the path doesn't end at the equation's products, and any backward rate follows only from detailed balance.", "In RPBE the reactant lies above the free molecule at this structure, so that method's rates here mean little.", "No barrier was sought between the gas and its adsorbed state."], "run_times": ["a search for a fragment's poses with the learned potential PET-MAD (123 atoms): 1,066 s on 16 vCPUs (Intel Xeon).", "a search for a step's saddles with the learned potential PET-MAD (123 atoms): 4,963 s on 16 vCPUs (AMD EPYC).", "rev-vdW-DF2 search for a saddle and its ends in our DFT code, with the learned potential PET-MAD choosing the steps (123 atoms): 19,735 s on 16 vCPUs (Intel Xeon).", "rev-vdW-DF2 relaxation of a slab in our DFT code (100 atoms): 82 s on 16 vCPUs (AMD EPYC).", "rev-vdW-DF2 single point on a slab in our DFT code, with a search for lower electronic states, 2 runs (100 atoms): 47 to 779 s each on 16 vCPUs (AMD EPYC).", "r²SCAN+rVV10 single point on a slab in our DFT code, with a search for lower electronic states, 2 runs (100 to 123 atoms): 266 to 845 s each on 16 vCPUs (AMD EPYC, Intel Xeon).", "optB88-vdW single point on a slab in our DFT code, with a search for lower electronic states, 2 runs (100 to 123 atoms): 78 to 227 s each on 16 vCPUs (AMD EPYC).", "RPBE single point on a slab in our DFT code, with a search for lower electronic states, 2 runs (100 to 123 atoms): 54 to 184 s each on 16 vCPUs (AMD EPYC, Intel Xeon).", "searches for saddles and their ends with a learned potential, and not DFT (123 atoms): 44 s on one shared H100.", "rev-vdW-DF2 relaxation of a held top in our DFT code, with the learned potential PET-MAD choosing the steps (123 atoms): 306 s on 16 vCPUs (AMD EPYC).", "a run of our DFT code that needed more memory (123 atoms): 4,663 s on 16 vCPUs (Intel Xeon).", "rev-vdW-DF2 single point on a slab in our DFT code, with a search for lower electronic states (123 atoms): 717 s on 32 vCPUs (AMD EPYC).", "rev-vdW-DF2 force constants of an adsorbate by finite differences in our DFT code, 4 runs (123 atoms): 1,765 to 3,602 s each on 16 vCPUs (AMD EPYC, Intel Xeon)."]}